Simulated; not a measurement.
{"formula": "Sr2TbAlSe5", "space_group": "Cmc2_1", "property": "point defect", "of": {"defect": "Co on Al's site"}, "method": {"name": "r²SCAN+rVV10 supercell at one k-point, searched from several starting structures in PBEsol, corrected for its size, and set against HSE06's band edges", "program": "VASP 6.6.1, with our DFT code for the band edges and the permittivity, and pydefect 0.10.1 for the correction", "known_error": "Twenty-nine levels of Ti to Cu, nearly all in tetrahedral semiconductors, were 0.2 eV from measured ones on average, but both in gaps of over 3.5 eV were 0.8 too high; formation energies were 0.5 eV off for Schottky and Frenkel pairs, nearly all in halides, and a like calculation of neutral oxygen vacancies was 0.8 eV off."}, "notes": ["Charges from +2 to −2 were calculated, in a supercell of 54 atoms whose images lie 11.0 Å apart. There, at one mean-value k-point, away from Γ, VASP relaxed 25 defect structures with PBEsol, and then, with r²SCAN+rVV10, the best at each charge that the defect held. A relaxation stops, often at its first step in the second functional, once it is predicted to gain under 4 meV more in the first or 8 meV in the second, and that gain is counted. One that runs out of steps may have up to 50 meV left. The size correction (after Kumagai and Oba) uses a static permittivity of 12.5 to 13.1 by axis.", "The remaining notes are on the crystal's structure and ground state.", "Tb is calculated as trivalent, with its 4f electrons held in the core, so their moment and levels are left out. Its PAW file is pslibrary's, regenerated with an added f projector that was set by agreement with VASP.", "The gap in r²SCAN+rVV10 is usually too narrow, but the 4f levels that are left out, above all Pr's and Tb's, can really lie inside a wide gap, and make the real one narrower still."], "values": {"host_band_gap_eV": 2.46, "stable_charges": [1, 0, -1, -2], "transition_levels": [{"charges": "+1/0", "above_valence_band_eV": 0.15, "below_conduction_band_eV": 2.31}, {"charges": "0/-1", "above_valence_band_eV": 0.76, "below_conduction_band_eV": 1.71}, {"charges": "-1/-2", "above_valence_band_eV": 2.37, "below_conduction_band_eV": 0.09}], "formation_energy_with_fermi_level_at_valence_band_top_eV": {"+2": 0.89, "+1": 0.6, "0": 0.75, "-1": 1.51, "-2": 3.88}, "formation_energy_with_fermi_level_in_mid_gap_eV": 0.28, "growth_for_these_energies": {"favours_the_defect": "most", "chemical_potentials_from_elements_at_0_K_eV": {"Co": -0.24, "Al": -2.11}, "in_equilibrium_with": ["the phases into which the crystal would decompose, in its place", "solid SrSe from the Materials Project", "solid SrAl₂Se₄ from the Materials Project", "solid Co₃Se₄ from the Materials Project", "solid CoSe₂ from the Materials Project"]}, "unpaired_electrons": {"+1": null, "0": 4, "-1": 3, "-2": 2}, "capture_of_a_carrier": {"charge_before": 0, "captures": "electron", "zero_phonon_line_eV": 1.71, "relaxation_energy_eV": 0.36, "mean_phonon_energy_meV": 23, "huang_rhys_factor": 15.9, "classical_barrier_to_nonradiative_capture_eV": 1.24, "emission_peak_if_radiative_eV": 1.34, "emission_width_at_300_K_eV": 0.33}}, "structure": {"cell": {"a": 4.088, "b": 18.367, "c": 12.823}, "sites": [["Sr", "4a", 0, 0.1168, 0], ["Sr", "4a", 0, 0.1248, 0.3561], ["Tb", "4a", 0, 0.2064, 0.655], ["Al", "4a", 0, 0.4425, 0.2549], ["Se", "4a", 0, 0.0423, 0.6505], ["Se", "4a", 0, 0.2941, 0.0053], ["Se", "4a", 0, 0.3166, 0.3137], ["Se", "4a", 0, 0.356, 0.6761], ["Se", "4a", 0, 0.4975, 0.9148]], "relaxed_in": "r²SCAN+rVV10", "starting_structure": "a calculated one from the Alexandria database"}, "ground_state": {"method": "r²SCAN+rVV10", "program": "our DFT code", "energy_above_hull_meV_per_atom": 8, "magnetic_order_without_4f_moments": "none"}, "notes_on_the_results": {"notes": ["Aligned by the mean electrostatic potential, HSE06's valence-band top lies 0.30 eV below r²SCAN+rVV10's, and its conduction-band bottom 0.13 eV above r²SCAN+rVV10's, whose gap is 2.03 eV with the supercell's settings. The 4f electrons of Tb are held in the core, so any band edge, level or trapping that they would bring is left out. Unless it is said below, a deep level stays put while those edges move, so its depth changes by that edge's shift.", "At a charge of 0, with four unpaired electrons and 75% of the atoms' spin on one Co, it has 4 Se at 2.30 to 2.43 Å, where Al had 4 Se at 2.33 to 2.46 Å. At a charge of −1, with three unpaired electrons and 88% of the atoms' spin on one Co, it has 4 Se at 2.35 to 2.48 Å, where Al had 4 Se at 2.33 to 2.46 Å. At a charge of +1, with three unpaired electrons and 81% of the atoms' spin on one Co, it has 4 Se at 2.26 to 2.38 Å, where Al had 4 Se at 2.33 to 2.46 Å. At a charge of −2, with two unpaired electrons and 94% of the atoms' spin on one Co, it has 4 Se at 2.40 to 2.52 Å, where Al had 4 Se at 2.33 to 2.46 Å.", "These energies put the crystal 8 meV per atom above its competing phases of other formulas, which is within the functional's error, so it is taken as level with them, which narrows the chemical potentials' range or fixes them.", "At a charge of 0 the defect can capture an electron from the conduction-band bottom, which frees 1.71 eV. The atoms then move, by 2.5 amu^½ Å in mass-weighted distance, and give 0.36 eV to phonons, so the emission peaks at 1.34 eV. Of that relaxation, 0.16 eV is the correction for the cell's size, mostly for the ions' polarisation beyond it. The motion and its forces are only those within the cell. By the forces that set off that motion, the phonons' mean energy is 23 meV, and so the Huang–Rhys factor is 16. That makes the band 0.21 eV wide at half its height in the cold, and 0.33 eV at 300 K. The two states' parabolas cross 1.2 eV up, which is the classical barrier to capture without light. Any error in HSE06's gap passes into these energies. Stiff modes rule the phonons' mean energy, so the Huang–Rhys factor is a lower bound. This isn't the light of a transition within Co's own d or f shells, which wasn't calculated. In our tests in GaN, this method's emission peaks were 0.15 to 0.9 eV too low.", "Where Co has a partly filled d or f shell, its levels are less sure, since r²SCAN misplaces such a shell. The spin isn't settled, since with one unpaired electron the charge of +1 lies only about 0.04 eV higher than with three. That near the conduction-band bottom, and at so high a charge, (−1/−2) may not lie in the gap at all, given the error of the correction for the cell's size.", "With the Fermi level less than 0.95 eV below the conduction-band bottom its energy is below zero, so it would form until it had pushed the Fermi level back.", "At a charge of +2, where it isn't stable, the last carriers may be the band's own, which only so small a cell holds near the defect. The level (+1/0) lies inside r²SCAN's own valence band, and would leave the gap if it moved with that edge to HSE06's. The level (−1/−2) lies inside r²SCAN's own conduction band, and would leave the gap if it moved with that edge to HSE06's. An electron that might trap itself beside it wasn't sought. Only the nearest neighbours are listed, so longer bonds may be left out. HSE06 often makes so wide a gap too narrow, by a few tenths of an eV or, in the widest, by over 2 eV, so levels may lie further from one edge or both than is given, and one just inside the true gap may be missed. The edges' error also passes into the formation energies of charged states, and of those with a shallow or localised carrier."]}, "run_times": {"this_property": ["Our DFT code, r²SCAN single point, 2 runs (18 atoms): 32 s (20 k-points) and 84 s (80 k-points) on 4 vCPUs (Intel Xeon).", "Our DFT code, r²SCAN single point with band energies (18 atoms, 20 k-points, bands at 48 k-points): 29 s on 16 vCPUs (Intel Xeon).", "Our DFT code, r²SCAN single point with band energies, 2 runs (18 atoms): 26 s (20 k-points, bands at 9 k-points) and 61 s (81 k-points, bands at 4 k-points) on 4 vCPUs (Intel Xeon).", "Our DFT code, HSE06 single point (18 atoms, 20 k-points): 3.3 min on 16 vCPUs (Intel Xeon).", "Our DFT code, r²SCAN DFPT Γ-point phonons, permittivity and Born charges with their ground state (18 atoms, 40 k-points, 384-point k-mesh for the field's response in a reduced basis): 40 min on 16 vCPUs (Intel Xeon).", "pydefect, finite-size charge corrections, 30 runs: 2 to 3 s each on 4 vCPUs (AMD EPYC), summing to 83 s.", "Its runs, timed or not, include those on the perfect crystal, and any on an element, but not those behind its hull of competing phases."]}}